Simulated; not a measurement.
{"formula": "SrAl12O19", "space_group": "P6_3mc", "property": "electric field gradients and quadrupole couplings", "method": {"name": "r²SCAN", "program": "dft", "known_error": "In our tests on 74 crystals, 83 quadrupole couplings of various elements lay typically 10% from the measured ones, and within 25% four times in five, though small ones can be far off."}, "notes": ["The gradients are for atoms at rest. Vzz is the tensor's principal value of largest size. A coupling is the size of eQVzz/h, for the isotope's tabulated quadrupole moment Q (Stone, IAEA, INDC(NDS)-0833, 2021). A site's number counts its element's sites in the structure's order.", "The remaining notes are on the crystal's structure and ground state.", "The gap in r²SCAN is typically 20 to 30% too narrow, by our tests."], "caution": "Some of these results are doubtful; see the notes after them.", "values": {"sites": {"Sr": {"Vzz_1e21_V_per_m2": -1.56, "asymmetry": 0.0, "isotope": "87Sr", "quadrupole_coupling_size_MHz": 11.5, "highest_NQR_line_MHz": 1.92}, "Al1": {"Vzz_1e21_V_per_m2": 5.13, "asymmetry": 0.0, "Vzz_axis": "along c", "isotope": "27Al", "quadrupole_coupling_size_MHz": 18.2, "highest_NQR_line_MHz": 5.46}, "Al2": {"Vzz_1e21_V_per_m2": 0.12, "asymmetry": 0.0, "Vzz_axis": "along c", "isotope": "27Al", "quadrupole_coupling_size_MHz": 0.427, "highest_NQR_line_MHz": 0.128}, "Al3": {"Vzz_1e21_V_per_m2": 1.24, "asymmetry": 0.0, "Vzz_axis": "along c (towards a neighbouring O)", "isotope": "27Al", "quadrupole_coupling_size_MHz": 4.38, "highest_NQR_line_MHz": 1.31}, "Al4": {"Vzz_1e21_V_per_m2": 0.34, "asymmetry": 0.0, "Vzz_axis": "along c", "isotope": "27Al", "quadrupole_coupling_size_MHz": 1.2, "highest_NQR_line_MHz": 0.36}, "Al5": {"Vzz_1e21_V_per_m2": 0.29, "asymmetry": 0.0, "Vzz_axis": "along c", "isotope": "27Al", "quadrupole_coupling_size_MHz": 1.01, "highest_NQR_line_MHz": 0.303}, "Al6": {"Vzz_1e21_V_per_m2": 0.43, "asymmetry": 0.0, "Vzz_axis": "along c (towards a neighbouring O)", "isotope": "27Al", "quadrupole_coupling_size_MHz": 1.53, "highest_NQR_line_MHz": 0.46}, "Al7": {"Vzz_1e21_V_per_m2": 1.42, "asymmetry": 0.11, "Vzz_axis": "along c", "isotope": "27Al", "quadrupole_coupling_size_MHz": 5.03, "highest_NQR_line_MHz": 1.5}, "Al8": {"Vzz_1e21_V_per_m2": -1.35, "asymmetry": 0.91, "Vzz_axis": "at right angles to c", "isotope": "27Al", "quadrupole_coupling_size_MHz": 4.8, "highest_NQR_line_MHz": 1.29}, "O1": {"Vzz_1e21_V_per_m2": 2.04, "asymmetry": 0.0, "isotope": "17O", "quadrupole_coupling_size_MHz": 1.26, "highest_NQR_line_MHz": 0.379}, "O2": {"Vzz_1e21_V_per_m2": -0.63, "asymmetry": 0.0, "isotope": "17O", "quadrupole_coupling_size_MHz": 0.389, "highest_NQR_line_MHz": 0.117}, "O3": {"Vzz_1e21_V_per_m2": 3.59, "asymmetry": 0.0, "isotope": "17O", "quadrupole_coupling_size_MHz": 2.22, "highest_NQR_line_MHz": 0.667}, "O4": {"Vzz_1e21_V_per_m2": 4.02, "asymmetry": 0.0, "isotope": "17O", "quadrupole_coupling_size_MHz": 2.49, "highest_NQR_line_MHz": 0.746}, "O5": {"Vzz_1e21_V_per_m2": 3.76, "asymmetry": 0.17, "isotope": "17O", "quadrupole_coupling_size_MHz": 2.33, "highest_NQR_line_MHz": 0.694}, "O6": {"Vzz_1e21_V_per_m2": 3.46, "asymmetry": 0.11, "isotope": "17O", "quadrupole_coupling_size_MHz": 2.14, "highest_NQR_line_MHz": 0.641}, "O7": {"Vzz_1e21_V_per_m2": 4.51, "asymmetry": 0.13, "isotope": "17O", "quadrupole_coupling_size_MHz": 2.79, "highest_NQR_line_MHz": 0.835}, "O8": {"Vzz_1e21_V_per_m2": -3.97, "asymmetry": 0.63, "isotope": "17O", "quadrupole_coupling_size_MHz": 2.45, "highest_NQR_line_MHz": 0.69}, "O9": {"Vzz_1e21_V_per_m2": -3.77, "asymmetry": 0.81, "isotope": "17O", "quadrupole_coupling_size_MHz": 2.33, "highest_NQR_line_MHz": 0.636}}}, "structure": {"cell": {"a": 5.567, "c": 22.023}, "sites": [["Sr", "2b", "1/3", "2/3", 0.0002], ["Al", "2a", 0, 0, 0.0132], ["Al", "2a", 0, 0, 0.2527], ["Al", "2b", "1/3", "2/3", 0.2807], ["Al", "2b", "1/3", "2/3", 0.4433], ["Al", "2b", "1/3", "2/3", 0.5621], ["Al", "2b", "1/3", "2/3", 0.7245], ["Al", "6c", 0.1676, 0.8324, 0.8612], ["Al", "6c", 0.1693, 0.8307, 0.1445], ["O", "2a", 0, 0, 0.1027], ["O", "2a", 0, 0, 0.3989], ["O", "2b", "1/3", "2/3", 0.1981], ["O", "2b", "1/3", "2/3", 0.8068], ["O", "6c", 0.1546, 0.8454, 0.7001], ["O", "6c", 0.1555, 0.8445, 0.3035], ["O", "6c", 0.1809, 0.8191, 0.5036], ["O", "6c", 0.4976, 0.5024, 0.1047], ["O", "6c", 0.4979, 0.5021, 0.9007]], "relaxed_in": "r²SCAN", "starting_structure": "a calculated one from the Alexandria database"}, "ground_state": {"method": "r²SCAN", "program": "dft", "energy_above_hull_meV_per_atom": 0, "magnetic_order": "none"}, "notes_on_the_results": {"notes": ["By Löwdin's projections, Al1's p orbital along the axis of Vzz holds 0.36 electrons, and the two across it 0.43 each on average; Al7's p orbital along the axis of Vzz holds 0.41 electrons, and the two across it 0.42 each on average; Al8's p orbital along the axis of Vzz holds 0.42 electrons, and the two across it 0.41 each on average. These counts move charge from anions to cations, so they compare only between sites with like neighbours, and to about 0.03 electron. In our tests an imbalance of under 0.2 electron followed the gradient poorly.", "Where the asymmetry is near 1, Vzz's sign and axis say little."]}, "run_times": {"this_property": ["r²SCAN single point with electric field gradients (64 atoms, 98 k-points): 25 s on 16 vCPUs (AMD EPYC).", "r²SCAN single point (64 atoms, 98 k-points): 42 s on 16 vCPUs (AMD EPYC).", "Together these used 18 vCPU-minutes."]}}